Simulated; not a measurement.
{"formula": "Cs2LiTi3F12", "space_group": "R-3m", "property": "relaxed structure and formation energy", "method": {"name": "r²SCAN+U (U = 1.4 eV on Ti)", "program": "dft", "known_error": "On oxides and halides with a U in our tests, it missed measured formation enthalpies by 0.03 eV per atom and volumes by 1% on average. Its competing phases and elements may have used any of our builds. Put on one zero, their energies agreed within 0.13 meV per atom in nine of ten, but about one magnetic run in fifty ended in another state."}, "notes": ["A learned potential took the relaxation's first steps, and DFT finished it. No distortion of lower symmetry was looked for, except any that an order of spins or orbitals brings, so the crystal may be unstable against one.", "The hull is built from a list of measured and predicted phases of these elements, in the same method. Most of those were relaxed by a learned potential and then loosely by DFT, which in a few left the potential's cell as it was.", "The energies of the metals with a U, and of O₂, F₂ and Cl₂, each have a shift that is fitted to measured formation enthalpies.", "In our tests on fluorides of Cr and Co, the method favoured the metal's higher valence by about 0.2 eV per metal atom, which bears on the energy above the hull.", "A label such as F1 counts that element's sites, in the structure's order.", "The formation energy is relative to bcc Cs, bcc Li, Ti's fitted energy and F₂'s fitted energy.", "Our list of phases has no other structure of this formula, so none was compared.", "In our tests on five chlorides and bromides, the gap in r²SCAN with a U was up to 1.5 eV too narrow. We have tested no fluoride, whose gap may be several eV too narrow.", "r²SCAN+U can choose the wrong magnetic order, or give one to a crystal that really has none.", "A U can give moments to a compound with one d electron that really has none, as it does the metal SrVO₃, and VO₂, whose ions really pair."], "caution": "Some of these results are doubtful; see the notes after them.", "values": {"formation_energy_eV_per_atom": -3.556, "energy_above_hull_meV_per_atom": 0, "band_gap_eV": 2.03, "gap_is_direct": true, "least_direct_gap_eV": 2.03, "density_g_per_cm3": 3.72, "volume_Å3_per_atom": 15.98, "magnetic_order": "ferromagnetic", "kind_of_order_is_decided_in_this_method": false, "net_moment_μB_per_formula_unit": 3.0, "dimensions_of_bonding": 3, "is_polar": false, "nearest_neighbours_Å": {"Ti–F": 1.89, "Li–F": 2.03, "Cs–F": 3.19}, "neighbours": {"Cs": "9 F (3 at 3.19, 3 at 3.22 and 3 at 3.59 Å) [9 more F at 3.80 to 3.81 Å]", "Li": "6 F at 2.03 Å [LiF₆ octahedron]", "Ti": "6 F (2 at 1.89 and 4 at 2.03 Å) [TiF₆ octahedron, angles 86 to 94°]", "F1": "1 Ti at 1.89 Å, 1 Li at 2.03 Å and 1 Cs at 3.19 Å", "F2": "2 Ti at 2.03 Å (136° apart) and 2 Cs at 3.22 and 3.59 Å"}, "shortest_distances_of_other_pairs_Å": {"Li–Ti": 3.66, "Ti–Ti": 3.75}, "lowest_mixture_of_other_formulas": [{"formula": "CsTiF4", "space_group": "P4/nmm", "share_of_atoms": 0.667, "formation_energy_eV_per_atom": -3.555, "structure_is_from": "the Materials Project"}, {"formula": "LiTiF4", "space_group": "Cmmm", "share_of_atoms": 0.333, "formation_energy_eV_per_atom": -3.531, "structure_is_by_analogy": true}], "energy_above_that_mixture_meV_per_atom": -9}, "structure": {"cell": {"a": 7.504, "c": 17.696}, "sites": [["Cs", "6c", 0, 0, 0.3699], ["Li", "3a", 0, 0, 0], ["Ti", "9d", 0.5, 0, 0.5], ["F", "18h", 0.1295, 0.8705, 0.9363], ["F", "18h", 0.1315, 0.8685, 0.1916]], "relaxed_in": "r²SCAN+U (U = 1.4 eV on Ti)", "before_relaxation": {"source": "a calculated one from the Alexandria database", "space_group": "R-3m", "cell": {"a": 7.564, "c": 18.025}, "sites": [["Cs", "6c", 0, 0, 0.3713], ["Li", "3a", 0, 0, 0], ["Ti", "9d", 0.5, 0, 0.5], ["F", "18h", 0.1313, 0.8687, 0.9356], ["F", "18h", 0.1323, 0.8677, 0.1906]]}}, "notes_on_the_results": {"notes": ["Through its 6 F, Li shares corners with 6 Ti. Through its 6 F, Ti shares corners with 2 Li and 4 Ti (Ti–F–Ti 136°). That count leaves out Cs.", "The magnetic order is undecided, since the lowest states are too close to rank with confidence.", "Occupations of the d shells' natural orbitals, out of 1 for each spin, with U = 1.4 eV on Ti: Ti, majority 0.99, 0.21, 0.15, 0.11 × 2 and minority 0.19, 0.14, 0.10, 0.09, 0.06.", "The electrons with a U may settle in several states, and this is the lowest that a search found in this cell.", "The band gap is direct, at the zone-boundary point k = (0, 0, 1.5). Both edges of the gap belong to the majority spin. Here k is in the reciprocal axes of the conventional cell."]}, "run_times": {"relaxation_and_ground_state": ["The learned potential PET-MAD, first guess at the structure, which DFT may not use (18 atoms): 16 s on 4 vCPUs (Intel Xeon).", "r²SCAN+U single point, 8 runs (18 atoms): from 8 s (50 k-points, light settings) to 19 s (50 k-points, spin-polarised) on 4 vCPUs (Intel Xeon), summing to 1.7 min.", "r²SCAN+U single point, 8 runs (spin-polarised): from 10 s (36 atoms, 25 k-points, light settings) to 27 s (36 atoms, 32 k-points, light settings) on 16 vCPUs, summing to 2.3 min.", "r²SCAN+U search for the lowest filling of the orbitals, 2 runs (18 atoms, 2×2×2 k-mesh, spin-polarised, light settings): 14 s to 1.7 min each on 4 vCPUs (Intel Xeon).", "r²SCAN+U relaxation (18 atoms, 50 k-points, spin-polarised, 6 steps): 12 s on 16 vCPUs (Intel Xeon).", "r²SCAN+U single point with band energies, 2 runs (18 atoms, 196 k-points, spin-polarised): 16 s (bands at 3 k-points) and 18 s (bands at 32 k-points) on 16 vCPUs (Intel Xeon).", "Together these used 65 vCPU-minutes."]}}